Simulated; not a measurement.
{"formula": "C14H14Cl2N2OZn", "space_group": "P-1", "property": "orbital make-up of the electronic states", "method": {"name": "r²SCAN+rVV10, with Löwdin's projections of the states", "program": "our DFT code", "known_error": "In our tests on 61 crystals, our DFT code and VASP agreed within 0.05 eV on a centre and 1 point on a share nine times in ten, but another choice of orbitals often changes a share by 10 to 60% of itself, and typically moves a centre by 0.1 eV, or by 0.3 for an early metal's d and 0.7 for a metal's p."}, "notes": ["Our DFT code projects the states on free atoms' orbitals, made orthogonal by Löwdin's method, and our own script averages over energy, so counts and shares are approximate.", "A shell's centre is the mean energy of the middle 80% of its filled states, over all its element's atoms, and its marks are the means around their 10% and 90% points. Its count includes its share of the bonds, so a formally empty shell has one too.", "What a shell has below the lowest energy that is counted, as in the 2s bands of N, O and F, is left out, so its count can be short.", "In our tests against measurement (in arXiv:1505.05245 and arXiv:2007.11150), r²SCAN put the d states of Zn and Cd 1.6 to 3.2 eV too high.", "Energies are from the valence-band top, and states are counted down to −12 eV, or −17 for Zn 3d. A shell may have gaps between its marks, so its centre is a mean and needn't be a level. Weight in a distant band can pull a mark far out, and the centre too.", "The shares of the highest filled and the lowest empty state are means over any states that are degenerate with them. Those within 0.3 eV can differ, since a flatter band nearby can outweigh that state.", "The rest of the states lies in shells that aren't named, such as most elements' outer s, or in no orbital, as between the atoms. Most metals' empty p shells aren't projected on, so their neighbours' counts and shares take in part of that weight.", "The remaining notes are on the crystal's structure and ground state.", "In a crystal of molecules, the gap in r²SCAN+rVV10 was typically 35 to 45% narrower than by G₀W₀ in our tests."], "values": {"filled_shells": {"N 2p": {"electrons_per_atom": 3.6, "centre_eV": -4.98, "lower_mark_eV": -9.7, "upper_mark_eV": -1.7}, "H 1s": {"electrons_per_atom": 0.7, "centre_eV": -5.67, "lower_mark_eV": -10.0, "upper_mark_eV": -3.0}, "Zn 3d": {"electrons_per_atom": 10.0, "centre_eV": -5.46, "lower_mark_eV": -6.1, "upper_mark_eV": -3.8}, "C 2p": {"electrons_per_atom": 2.8, "centre_eV": -5.09, "lower_mark_eV": -9.5, "upper_mark_eV": -1.4}, "O 2p": {"electrons_per_atom": 4.1, "centre_eV": -4.93, "lower_mark_eV": -8.3, "upper_mark_eV": -1.4}, "Cl 3p": {"electrons_per_atom": 5.7, "centre_eV": -1.71, "lower_mark_eV": -3.8, "upper_mark_eV": -1.1}}, "shares_within_0.3_eV_of_the_valence_band_top_percent": {"C 2p": 85, "N 2p": 7, "H 1s": 3, "O 2p": 3, "Cl 3p": 1, "the rest": 1}, "shares_within_0.3_eV_of_the_conduction_band_bottom_percent": {"C 2p": 68, "N 2p": 26, "Cl 3p": 2, "H 1s": 1, "the rest": 3}, "shares_of_the_highest_filled_state_percent": {"C 2p": 85, "N 2p": 7, "H 1s": 3, "O 2p": 3, "Cl 3p": 1, "the rest": 1}, "shares_of_the_lowest_empty_state_percent": {"C 2p": 70, "N 2p": 24, "Cl 3p": 2, "H 1s": 1, "the rest": 3}}, "structure": {"cell": {"a": 7.546, "b": 9.045, "c": 10.503, "alpha": 94.26, "beta": 92.38, "gamma": 95.7}, "sites": [["N", "2i", 0.2306, 0.4102, 0.1889], ["N", "2i", 0.2549, 0.5665, 0.9825], ["H", "2i", 0.0394, 0.2495, 0.492], ["H", "2i", 0.0881, 0.4277, 0.5752], ["H", "2i", 0.1404, 1.0157, 0.5788], ["H", "2i", 0.1531, 0.9998, 0.8141], ["H", "2i", 0.1583, 0.8342, 0.9912], ["H", "2i", 0.236, 0.1263, 0.3776], ["H", "2i", 0.2632, 0.3118, 0.5496], ["H", "2i", 0.2362, 0.8812, 0.4765], ["H", "2i", 0.3302, 0.3755, 0.8819], ["H", "2i", 0.3728, 0.0184, 0.5745], ["H", "2i", 0.3288, 0.0002, 0.1796], ["H", "2i", 0.3555, 0.1431, 0.9814], ["H", "2i", 0.3437, 0.662, 0.5637], ["H", "2i", 0.3527, 0.4975, 0.7381], ["Zn", "2i", 0.2207, 0.632, 0.1729], ["C", "2i", 0.1387, 0.3455, 0.5098], ["C", "2i", 0.1989, 0.8904, 0.7984], ["C", "2i", 0.2022, 0.798, 0.8978], ["C", "2i", 0.2153, 0.3355, 0.2929], ["C", "2i", 0.2485, 0.9442, 0.5699], ["C", "2i", 0.2499, 0.8435, 0.6767], ["C", "2i", 0.2485, 0.1855, 0.2923], ["C", "2i", 0.257, 0.6553, 0.8781], ["C", "2i", 0.2791, 0.3408, 0.0796], ["C", "2i", 0.2909, 0.4297, 0.9704], ["C", "2i", 0.2997, 0.1153, 0.1803], ["C", "2i", 0.3152, 0.1931, 0.0711], ["C", "2i", 0.3044, 0.7004, 0.658], ["C", "2i", 0.3086, 0.6071, 0.7565], ["O", "2i", 0.1681, 0.4175, 0.3938], ["Cl", "2i", 0.0083, 0.2447, 0.7823], ["Cl", "2i", 0.4708, 0.7554, 0.264]], "relaxed_in": "r²SCAN+rVV10", "starting_structure": "a measured one from the Crystallography Open Database"}, "ground_state": {"method": "r²SCAN+rVV10", "program": "our DFT code", "energy_above_hull_meV_per_atom": 194, "magnetic_order": "none"}, "notes_on_the_results": {"notes": ["The remaining notes are on the crystal's structure and ground state.", "Its volume ends 7% smaller than in the measured structure from which it began. The calculation leaves out thermal and zero-point expansion."]}, "run_times": {"this_property": ["Our DFT code, r²SCAN+rVV10 single point with density of states (68 atoms, 36 k-points, 336-point k-mesh for the density of states): 5.6 min on 16 vCPUs (Intel Xeon)."]}}